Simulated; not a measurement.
{"formula": "Ba3Zr2TiO9", "space_group": "P-3m1", "property": "surface energy and band edges", "of": {"face": "(1 0 -1 2)", "termination": "half a plane of O, with Ba3Zr2TiO3 at 1.46 Å beneath it as cut"}, "method": {"name": "r²SCAN on a slab, with HSE06 for the band edges that are marked so", "program": "dft", "known_error": "In our tests on ten faces, ionisation energies were on average 0.4 eV off in HSE06 and 0.8 in r²SCAN, and up to 1.1 and 1.7 too low (MgO), and seven faces' affinities 0.3 and 0.4 eV off on average, and up to 0.9 and 1.2; the surface energy is untested."}, "notes": ["The cut leaves half of one plane on each side, and a face that ends in a whole plane can have very different values.", "The cut breaks 24.9 Ba–O (2.90 to 2.94 Å), 5.5 Zr–O (2.09 to 2.11 Å) and 2.8 Ti–O (1.99 Å) bonds per nm², for the two new faces together.", "The slab is bare and stoichiometric. A learned potential (PET-OMat) chose its cut and starting positions, from which r²SCAN relaxed it, with its middle held. A reconstruction may have been missed.", "The remaining notes are on the crystal's structure and ground state.", "In a wide-gap oxide of Ti, V, Nb, Ta, Mo or W, the gap in r²SCAN is typically 0 to 15% below the measured edge of absorption, by our tests."], "structure": {"cell": {"a": 5.841, "c": 7.16}, "sites": [["Ba", "1a", 0, 0, 0], ["Ba", "2d", "1/3", "2/3", 0.3361], ["Zr", "2d", "1/3", "2/3", 0.8273], ["Ti", "1b", 0, 0, 0.5], ["O", "3e", 0.5, 0, 0], ["O", "6i", 0.1612, 0.8388, 0.6597]], "relaxed_in": "r²SCAN", "starting_structure": "a calculated one from the Alexandria database", "slab": {"atoms": 90, "thickness_A": 17.5, "surface_cell": {"a": 5.84, "b": 12.39, "gamma": 90.0}}}, "values": {"surface_energy_J_per_m2": 1.33, "ionisation_energy_eV": 6.25, "electron_affinity_eV": 3.25, "ionisation_energy_hse06_eV": 6.95, "electron_affinity_hse06_eV": 2.89, "gap_at_face_eV": 3.0, "tensile_surface_stress_averaged_over_directions_N_per_m": 0.0, "outer_atoms_move_out_from_slab_middle_A": {"O": -0.35}}, "ground_state": {"method": "r²SCAN", "program": "dft", "energy_above_hull_meV_per_atom": 3, "magnetic_order": "none"}, "run_times": {"this_property": ["The learned potential PET-OMat, first guess at the structure, which DFT may not use (15 atoms): 10 s on 4 vCPUs (Intel Xeon).", "The learned potential PET-OMat, screening and relaxations of candidate slabs, 4 runs (at most 128 atoms): from 37 s (1 face) to 6.2 min (12 faces) on 16 vCPUs (Intel Xeon), summing to 9.8 min.", "r²SCAN single point, 10 runs (cell with vacuum): from 18 s (45 atoms, 6 k-points) to 93 s (75 atoms, 16 k-points) on 16 vCPUs (Intel Xeon), summing to 9.4 min.", "r²SCAN single point, 4 runs: from 21 s (15 atoms, 60 k-points) to 73 s (60 atoms, 3 k-points, cell with vacuum) on 4 vCPUs (Intel Xeon), summing to 2.4 min.", "r²SCAN relaxation in a fixed cell, 6 runs (cell with vacuum): from 38 s (45 atoms, 9 k-points, 8 steps) to 2.1 min (90 atoms, 6 k-points, 7 steps) on 16 vCPUs (Intel Xeon), summing to 7.8 min.", "r²SCAN single point with band energies, 3 runs (cell with vacuum): from 2.7 min (75 atoms, 16 k-points, bands at 18 k-points) to 3.6 min (60 atoms, 12 k-points, bands at 29 k-points) on 16 vCPUs (Intel Xeon), summing to 9.7 min.", "r²SCAN single point with band energies (15 atoms, 36 k-points, bands at 1 k-point): 9 s on 4 vCPUs (Intel Xeon).", "HSE06 single point with band energies (15 atoms, 36 k-points, bands at 2 k-points): 26 s on 16 vCPUs (Intel Xeon).", "HSE06 single point, 3 runs (cell with vacuum): from 94 s (45 atoms, 9 k-points) to 2.6 min (60 atoms, 3 k-points) on 16 vCPUs (Intel Xeon), summing to 6.0 min.", "Together these used 12 vCPU-hours.", "These runs were for 3 cuts of its faces together."]}}